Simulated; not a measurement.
{"material": "amorphous SiO₂/largely crystalline HfO₂ with an oxide layer of 75% Y and 25% W", "family": "dipole layers between amorphous silica and largely crystalline hafnia", "design": {"dopant": "Y", "codopant": "W", "share": 25}, "added_cations_1e14_per_cm2": {"W": 1.81, "Y": 5.44}, "method": "Learned potentials made this structure. NEP89 quenched the two films, and PET-MAD relaxed them, and then, with every mass set to 25 u, melted the middle of the stack at 5000 K, held it at 3200 K for 4.5 ps, cooled it to 1400 K in 9 ps and then to 100 K, and relaxed it. r²SCAN at 500 eV (PAW, Γ point, dipole correction) then relaxed it for up to 12 steps, towards 0.12 eV/Å. Atoms tagged 0 stayed where the potentials put them, and those tagged 2 moved as one body. The undoped stacks' and crystalline oxides' values were calculated beforehand in the DFT code, with the same PAW files. A threshold shift is the vacuum step of a blank, which is the same stack with a layer of HfO₂, less this stack's.", "check_against_measurements": "This method missed its check: for six elements, differences between mean shifts were 0.32 V off, where 0.25 was allowed and predicting no change gives 0.44. That supports a large change's direction, and not its size. The other quantities are unchecked. No measured shift was compared for W. Measured with Y alone, in other stacks: −0.14 V for 0.1 nm of its oxide, and −0.22 V for 0.7 nm (Zheng et al., IEEE Transactions on Electron Devices, 2022).", "limits": "There is no silicon channel, gate metal or fixed charge, and the layer was put at the interface by hand. The potentials have no explicit long-range electrostatics. PET-MAD's energies favour large dipoles more than r²SCAN's do, so it probably exaggerates differences between layers. The slab's free faces can set its gap. The melt's height is fixed by an assumed volume for each oxide, which the added thickness mostly repeats.", "note": "This is one small glass. Its step scatters from glass to glass by 0.6 to 1.2 V, depending on the layer, so only the mean of many is a prediction. A state's shares are as the DFT code divides it among the atoms, and another division would give other shares.", "zero_of_the_shifts": "The blank only adds HfO₂ to HfO₂, which should shift nothing, yet its vacuum step lies 0.26 ± 0.05 V from that of the stack with no layer, for an unknown cause. So the zero of these shifts is unsure by about that much, and those from the blank were mostly more negative than the measured ones.", "threshold_shift_of_all_cells_V": {"mean": -0.401, "standard_error": 0.072, "cells": 128, "mean_from_the_stack_with_no_layer": -0.137}, "r2SCAN": {"vacuum_step_hafnia_less_silica_eV": -1.117, "slab_gap_eV": 2.689, "highest_filled_state_shares": {"O": 0.96, "Si": 0.0, "Hf": 0.04, "Y": 0.0, "W": 0.0}, "lowest_empty_state_shares": {"O": 0.4, "Si": 0.0, "Hf": 0.05, "Y": 0.02, "W": 0.53}, "threshold_shift_V": -0.305, "largest_force_left_eV_per_angstrom": 0.078, "dopants": {"W": {"effective_coordination_number": 5.08, "oxygen_bond_angstrom": 1.863, "share_of_its_oxygens_on_Si": 0.1, "share_of_its_oxygens_on_Hf": 0.6}, "Y": {"effective_coordination_number": 4.88, "oxygen_bond_angstrom": 2.248, "share_of_its_oxygens_on_Si": 0.62, "share_of_its_oxygens_on_Hf": 0.42}}, "Si_O_Si_bridges": 40, "oxygens_on_one_Si": 16, "O_O_bonds": 0}, "structure_from_the_learned_potentials": {"cell_angstrom": [10.5, 10.5, 30.0], "elements": "O O Si O O O O O O Si Si O Si Si Si O O O Si O O O Si O O O Si Si O O Si O O O Si O Si O O Si O O O O O Si O Si O Si Si O O Si Si Si O O O O O Si O O O O Si Si O O O O Hf Hf O Hf O O Hf O Hf O O Hf Hf O Hf O Hf O O O O O O Hf O O O O O Hf O Hf O O Hf Hf O O Hf O O O O O O O O O Hf O O O O Hf O O Hf Hf Hf O O Hf O Hf Hf O O O O O Hf O O O Y O Y Y O O O O Y Y W W O O O O O O Y O O", "tags": "10000100011111010100010000011110100100011101110110011100100100010010101011121212111122212122221111112211112121212221212212112212111122222222112211111111111111111111111", "positions_angstrom": [[5.213, 4.642, 10.4], [2.27, 1.735, 8.604], [4.449, 5.534, 6.406], [8.019, 7.15, 5.414], [8.524, 3.012, 6.638], [0.666, 4.345, 10.644], [5.318, 6.712, 5.666], [0.569, 9.319, 8.854], [6.514, 10.289, 7.904], [2.82, 0.738, 9.814], [6.748, 7.128, 15.464], [5.848, 8.457, 9.893], [9.92, 1.692, 14.414], [0.3, 0.709, 11.692], [6.81, 8.898, 8.722], [8.594, 0.801, 14.455], [5.598, 1.404, 6.041], [8.349, 9.018, 9.377], [6.651, 0.181, 6.306], [6.735, 7.722, 7.612], [9.37, 0.597, 8.058], [3.918, 1.084, 16.545], [8.494, 4.187, 7.751], [1.124, 5.967, 8.53], [9.398, 8.479, 7.105], [2.342, 7.92, 7.383], [1.857, 1.486, 7.016], [9.834, 3.44, 10.381], [4.123, 1.236, 10.651], [7.708, 7.157, 16.81], [3.005, 3.943, 13.501], [7.057, 4.287, 8.451], [4.04, 4.947, 12.78], [2.818, 5.676, 6.312], [5.484, 4.293, 8.796], [9.628, 3.316, 14.106], [4.62, 2.615, 6.539], [8.17, 0.663, 5.869], [8.886, 5.684, 7.335], [6.178, 7.935, 11.397], [9.94, 9.885, 11.837], [4.875, 7.014, 11.721], [1.88, 10.378, 6.784], [6.562, 9.225, 12.226], [10.113, 1.915, 10.866], [1.225, 5.791, 10.14], [4.791, 5.529, 8.002], [10.436, 4.783, 14.036], [5.799, 2.12, 12.586], [1.972, 9.331, 8.018], [1.638, 6.504, 7.063], [8.533, 3.94, 11.155], [0.571, 1.238, 13.286], [4.196, 5.618, 11.288], [9.27, 1.555, 6.734], [6.573, 7.714, 5.992], [0.439, 6.996, 10.814], [0.367, 1.914, 6.457], [4.869, 4.063, 5.807], [4.077, 0.433, 13.396], [4.868, 2.918, 8.14], [9.285, 6.987, 6.452], [3.149, 9.836, 9.01], [2.997, 2.586, 12.588], [9.59, 3.572, 8.779], [6.321, 9.27, 5.519], [4.314, 1.606, 12.239], [9.541, 9.507, 8.361], [1.739, 0.468, 10.993], [3.066, 2.214, 6.219], [2.808, 5.79, 10.54], [0.346, 6.641, 6.061], [4.989, 4.99, 20.3], [7.275, 3.334, 18.678], [10.087, 0.34, 20.907], [3.153, 0.751, 23.049], [4.447, 0.045, 19.114], [8.403, 9.843, 22.57], [1.45, 0.124, 20.233], [6.651, 7.438, 24.583], [0.078, 1.814, 17.882], [6.351, 0.455, 15.924], [0.318, 1.503, 15.775], [4.988, 1.592, 20.3], [10.152, 5.999, 23.06], [3.149, 4.625, 24.534], [8.406, 3.334, 24.156], [6.979, 10.176, 18.23], [4.904, 8.586, 24.154], [4.851, 8.892, 17.063], [1.404, 7.115, 22.768], [4.901, 1.87, 22.763], [4.903, 7.117, 22.765], [3.15, 9.875, 24.517], [10.239, 6.273, 20.923], [8.34, 10.44, 19.892], [10.198, 8.821, 15.97], [0.68, 6.842, 18.109], [5.631, 2.056, 18.294], [8.407, 8.434, 19.772], [10.151, 7.437, 24.583], [3.153, 5.998, 23.06], [1.562, 0.252, 18.176], [1.919, 3.487, 20.743], [3.058, 1.068, 21.004], [3.713, 3.302, 20.0], [6.652, 6.001, 23.057], [0.717, 8.902, 17.57], [10.156, 2.185, 24.577], [6.545, 6.159, 20.92], [8.403, 8.589, 24.155], [5.283, 4.836, 18.389], [8.408, 4.593, 22.577], [1.407, 1.869, 22.758], [1.398, 9.841, 22.57], [1.335, 8.693, 19.771], [6.655, 9.881, 24.526], [0.872, 2.18, 19.762], [4.908, 9.842, 22.571], [10.157, 4.627, 24.534], [1.499, 6.741, 20.042], [3.153, 2.181, 24.583], [1.344, 4.77, 19.36], [2.449, 8.303, 16.445], [4.898, 4.591, 22.578], [4.902, 3.334, 24.158], [8.209, 5.268, 18.747], [6.653, 4.628, 24.528], [1.068, 4.872, 17.31], [8.361, 6.602, 20.248], [8.458, 5.225, 16.618], [1.933, 3.079, 17.317], [8.401, 7.118, 22.766], [10.155, 0.75, 23.05], [6.653, 2.188, 24.579], [1.403, 8.585, 24.154], [6.653, 0.752, 23.051], [3.155, 7.435, 24.586], [10.152, 9.879, 24.525], [8.404, 1.869, 22.763], [6.973, 8.562, 14.793], [3.093, 5.767, 20.958], [1.405, 3.334, 24.156], [1.403, 4.59, 22.575], [10.384, 5.387, 15.574], [9.876, 3.76, 17.433], [9.426, 7.829, 11.905], [7.429, 6.858, 11.559], [4.134, 3.406, 17.106], [8.255, 9.638, 16.367], [6.7, 0.686, 20.868], [7.194, 3.776, 16.711], [6.243, 3.366, 20.445], [2.973, 5.564, 16.68], [2.601, 1.251, 14.836], [6.472, 0.23, 13.708], [5.305, 0.107, 17.459], [3.764, 7.241, 17.009], [3.474, 3.332, 14.926], [8.642, 1.912, 18.912], [9.656, 10.288, 18.097], [3.574, 7.16, 18.763], [5.183, 6.75, 15.839], [7.363, 5.768, 14.764], [7.49, 4.889, 12.607], [9.58, 5.762, 13.093], [1.502, 4.551, 13.643]]}, "structure_after_r2SCAN": {"cell_angstrom": [10.5, 10.5, 30.0], "elements": "O O Si O O O O O O Si Si O Si Si Si O O O Si O O O Si O O O Si Si O O Si O O O Si O Si O O Si O O O O O Si O Si O Si Si O O Si Si Si O O O O O Si O O O O Si Si O O O O Hf Hf O Hf O O Hf O Hf O O Hf Hf O Hf O Hf O O O O O O Hf O O O O O Hf O Hf O O Hf Hf O O Hf O O O O O O O O O Hf O O O O Hf O O Hf Hf Hf O O Hf O Hf Hf O O O O O Hf O O O Y O Y Y O O O O Y Y W W O O O O O O Y O O", "tags": "10000100011111010100010000011110100100011101110110011100100100010010101011121212111122212122221111112211112121212221212212112212111122222222112211111111111111111111111", "positions_angstrom": [[5.219, 4.69, 10.396], [2.27, 1.735, 8.604], [4.449, 5.534, 6.406], [8.019, 7.15, 5.414], [8.524, 3.012, 6.638], [0.608, 4.405, 10.662], [5.318, 6.712, 5.666], [0.569, 9.319, 8.854], [6.514, 10.289, 7.904], [2.825, 0.742, 9.803], [6.675, 7.33, 15.291], [5.773, 8.491, 9.829], [9.895, 1.827, 14.299], [0.299, 0.752, 11.652], [6.81, 8.898, 8.722], [8.563, 0.949, 14.337], [5.598, 1.404, 6.041], [8.349, 9.006, 9.382], [6.651, 0.181, 6.306], [6.735, 7.722, 7.612], [9.37, 0.597, 8.058], [3.864, 1.272, 16.477], [8.494, 4.187, 7.751], [1.124, 5.967, 8.53], [9.398, 8.479, 7.105], [2.342, 7.92, 7.383], [1.857, 1.486, 7.016], [9.801, 3.473, 10.382], [4.127, 1.277, 10.603], [7.608, 7.354, 16.651], [2.941, 4.04, 13.39], [7.057, 4.287, 8.451], [4.04, 5.042, 12.765], [2.818, 5.676, 6.312], [5.484, 4.293, 8.796], [9.614, 3.438, 13.975], [4.62, 2.615, 6.539], [8.17, 0.663, 5.869], [8.886, 5.684, 7.335], [6.109, 8.025, 11.346], [9.922, 9.943, 11.805], [4.821, 7.094, 11.686], [1.88, 10.378, 6.784], [6.461, 9.354, 12.116], [10.105, 1.95, 10.831], [1.207, 5.825, 10.138], [4.791, 5.529, 8.002], [10.389, 4.914, 13.886], [5.752, 2.293, 12.501], [1.972, 9.331, 8.018], [1.638, 6.504, 7.063], [8.473, 3.945, 11.126], [0.565, 1.32, 13.221], [4.182, 5.676, 11.262], [9.27, 1.555, 6.734], [6.573, 7.714, 5.992], [0.46, 7.067, 10.782], [0.367, 1.914, 6.457], [4.869, 4.063, 5.807], [4.036, 0.607, 13.334], [4.868, 2.918, 8.14], [9.285, 6.987, 6.452], [3.149, 9.836, 9.01], [2.954, 2.745, 12.402], [9.59, 3.572, 8.779], [6.321, 9.27, 5.519], [4.272, 1.752, 12.163], [9.541, 9.507, 8.361], [1.74, 0.482, 10.976], [3.066, 2.214, 6.219], [2.791, 5.788, 10.521], [0.346, 6.641, 6.061], [4.971, 5.258, 20.081], [7.247, 3.533, 18.494], [10.084, 0.574, 20.703], [3.145, 1.022, 22.843], [4.436, 0.242, 19.005], [8.394, 10.114, 22.364], [1.447, 0.342, 20.049], [6.643, 7.709, 24.378], [0.021, 2.033, 17.74], [6.288, 0.634, 15.784], [0.277, 1.675, 15.665], [4.972, 1.839, 20.13], [10.144, 6.27, 22.854], [3.14, 4.896, 24.328], [8.398, 3.605, 23.951], [6.942, 10.383, 18.098], [4.896, 8.857, 23.948], [4.805, 9.086, 16.925], [1.396, 7.386, 22.562], [4.893, 2.141, 22.557], [4.895, 7.388, 22.56], [3.142, 10.146, 24.311], [10.221, 6.498, 20.729], [8.323, 10.652, 19.727], [10.125, 8.989, 15.815], [0.613, 7.055, 17.932], [5.611, 2.263, 18.13], [8.428, 8.643, 19.574], [10.143, 7.708, 24.377], [3.145, 6.269, 22.854], [1.51, 0.459, 17.991], [1.91, 3.701, 20.558], [3.03, 1.352, 20.81], [3.702, 3.558, 19.809], [6.644, 6.272, 22.851], [0.654, 9.105, 17.4], [10.148, 2.456, 24.371], [6.522, 6.419, 20.717], [8.395, 8.86, 23.949], [5.23, 5.065, 18.172], [8.4, 4.864, 22.371], [1.399, 2.14, 22.552], [1.39, 10.112, 22.364], [1.311, 8.914, 19.595], [6.647, 10.152, 24.32], [0.862, 2.404, 19.584], [4.9, 10.113, 22.365], [10.149, 4.898, 24.328], [1.481, 6.969, 19.852], [3.144, 2.452, 24.378], [1.34, 4.993, 19.184], [2.381, 8.561, 16.215], [4.89, 4.862, 22.372], [4.894, 3.605, 23.952], [8.154, 5.478, 18.562], [6.645, 4.899, 24.322], [1.018, 5.075, 17.145], [8.348, 6.818, 20.054], [8.398, 5.439, 16.45], [1.88, 3.298, 17.171], [8.393, 7.389, 22.56], [10.146, 1.021, 22.844], [6.644, 2.458, 24.374], [1.395, 8.856, 23.949], [6.644, 1.023, 22.846], [3.147, 7.706, 24.38], [10.144, 10.15, 24.319], [8.396, 2.14, 22.558], [6.929, 8.763, 14.637], [3.094, 6.037, 20.757], [1.397, 3.604, 23.95], [1.395, 4.86, 22.369], [10.319, 5.554, 15.404], [9.824, 3.976, 17.298], [9.383, 7.898, 11.792], [7.363, 6.96, 11.482], [4.076, 3.592, 16.963], [8.194, 9.821, 16.222], [6.693, 0.954, 20.681], [7.172, 3.969, 16.522], [6.227, 3.633, 20.249], [2.883, 5.788, 16.448], [2.541, 1.312, 14.799], [6.446, 0.387, 13.582], [5.265, 0.291, 17.334], [3.67, 7.459, 16.774], [3.378, 3.4, 14.805], [8.612, 2.115, 18.755], [9.603, 10.495, 17.928], [3.496, 7.37, 18.528], [5.095, 6.981, 15.616], [7.29, 5.969, 14.597], [7.396, 4.977, 12.499], [9.504, 5.857, 12.944], [1.461, 4.7, 13.51]]}, "run_times": ["melt and quench of 2 cells with the learned potential PET-MAD, 64 runs (167 atoms): 2,083 to 6,681 s each on 4 vCPUs (AMD EPYC, Intel Xeon).", "r²SCAN relaxation, 128 runs (167 atoms): 107 to 625 s each on 16 vCPUs (AMD EPYC, Intel Xeon).", "HSE06 single point, 4 runs (167 atoms): 434 to 575 s each on 16 vCPUs (AMD EPYC)."]}